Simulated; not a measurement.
{"formula": "CsKTl2Te2", "space_group": "P-3m1", "property": "relaxed structure and formation energy", "method": {"name": "r²SCAN+rVV10", "program": "our DFT code"}, "notes": ["The values with spin–orbit coupling rest on a further run, with no atom moved. All the others leave it out. In our tests on six compounds, our DFT code and VASP differed by 0.01 eV per atom on average in the coupling's effect on the formation energy.", "The hull is built from a list of measured and predicted phases of these elements, in the same method. Most of those were relaxed by a learned potential and then loosely by DFT, which in a few left the potential's cell as it was.", "Without spin–orbit coupling, which lowers free atoms of Tl, Pb, Bi and Po, the cohesive energy is too high.", "The formation energy is relative to bcc Cs, bcc K, hcp Tl and trigonal Te.", "Our list of phases has no other structure of this formula, so none was compared.", "The gap in r²SCAN+rVV10 is typically 20 to 30% too narrow, by our tests.", "With spin–orbit coupling a gap in r²SCAN+rVV10 is usually too narrow, so it needn't be nearer the real one than the gap without."], "structure": {"cell": {"a": 5.785, "c": 7.894}, "sites": [["Cs", "1a", 0, 0, 0], ["K", "1b", 0, 0, 0.5], ["Tl", "2d", "1/3", "2/3", 0.2972], ["Te", "2d", "1/3", "2/3", 0.7129]], "relaxed_in": "r²SCAN+rVV10", "before_relaxation": {"source": "a calculated one from the Alexandria database", "space_group": "P-3m1", "cell": {"a": 5.847, "c": 8.436}, "sites": [["Cs", "1a", 0, 0, 0], ["K", "1b", 0, 0, 0.5], ["Tl", "2d", "1/3", "2/3", 0.317], ["Te", "2d", "1/3", "2/3", 0.7113]]}}, "values": {"formation_energy_eV_per_atom": -0.796, "energy_above_hull_meV_per_atom": 22, "cohesive_energy_eV_per_atom": 2.7, "band_gap_eV": 1.55, "gap_is_direct": false, "least_direct_gap_eV": 2.01, "density_g_per_cm3": 6.07, "volume_Å3_per_atom": 38.13, "magnetic_order": "none", "formation_energy_with_spin_orbit_eV_per_atom": -0.769, "band_gap_with_spin_orbit_eV": 1.09, "least_direct_gap_with_spin_orbit_eV": 1.46, "dimensions_of_bonding": 3, "is_polar": false, "nearest_neighbours_Å": {"Tl–Te": 3.28, "K–Tl": 3.7, "Cs–K": 3.95}, "neighbours": {"Cs": "2 K at 3.95 Å, 6 Te at 4.04 Å and 6 Tl at 4.08 Å [CsTe₆ octahedron]", "K": "6 Tl at 3.70 Å, 6 Te at 3.74 Å and 2 Cs at 3.95 Å [KTe₆ octahedron, angles 79 to 101°]", "Tl": "4 Te (1 at 3.28 and 3 at 3.34 Å), 3 K at 3.70 Å and 3 Cs at 4.08 Å", "Te": "4 Tl (1 at 3.28 and 3 at 3.34 Å), 3 K at 3.74 Å and 3 Cs at 4.04 Å"}, "lowest_mixture_of_other_formulas": [{"formula": "CsTlTe", "space_group": "C2/m", "share_of_atoms": 0.5, "formation_energy_eV_per_atom": -0.855, "structure_is_from": "our own calculations"}, {"formula": "KTlTe", "space_group": "Pnma", "share_of_atoms": 0.5, "formation_energy_eV_per_atom": -0.779, "structure_is_by_analogy": true}], "energy_above_that_mixture_meV_per_atom": 22}, "notes_on_the_results": {"notes": ["DFT reaches this structure both by itself and after a learned potential has taken the relaxation's first steps. No distortion of lower symmetry was looked for, except any that an order of spins or orbitals brings, so the crystal may be unstable against one.", "Through its 4 Te, Tl shares edges with 3 Tl, and corners with 6 Tl (Tl–Te–Tl 120°). That count leaves out Cs and K.", "No moments survive from a start with parallel spins.", "The band gap is indirect, from a point near k = (0.36, 0.28, 0.5) to a point near k = (0.15, 0.15, 0). The least direct gap lies at a point near k = (0.31, 0.28, 0.5). Here k is in the reciprocal axes of the conventional cell."], "on_the_method": {"known_error": "On compounds with a large volume per atom in our tests, it missed measured formation enthalpies by 0.06 eV per atom and volumes by 1.7% on average. Its competing phases and elements may have used any of our builds. Put on one zero, their energies agreed within 0.13 meV per atom in nine of ten, but about one magnetic run in fifty ended in another state."}}, "run_times": {"relaxation_and_ground_state": ["The learned potential PET-MAD, first guess at the structure, which DFT may not use (6 atoms): 11 s on 4 vCPUs (Intel Xeon).", "Our DFT code, r²SCAN+rVV10 single point, 3 runs (6 atoms): from 4 s (36 k-points) to 15 s (48 k-points, spin-polarised) on 4 vCPUs (Intel Xeon), summing to 33 s.", "Our DFT code, r²SCAN+rVV10 relaxation, 3 runs (6 atoms): from 5 s (36 k-points, 2 steps) to 13 s (36 k-points, 5 steps) on 4 vCPUs (Intel Xeon), summing to 28 s.", "Our DFT code, r²SCAN+rVV10 relaxation (6 atoms, 240 k-points, 6 steps): 9 s on 16 vCPUs (Intel Xeon).", "Our DFT code, r²SCAN+rVV10 single point with band energies, 4 runs (6 atoms, 48 k-points): from 6 s (bands at 11 k-points) to 17 s (bands at 40 k-points) on 4 vCPUs (Intel Xeon), summing to 39 s.", "Our DFT code, r²SCAN+rVV10+SOC single point with band energies (6 atoms, 36 k-points, bands at 11 k-points): 10 s on 4 vCPUs (Intel Xeon).", "Our DFT code, r²SCAN+rVV10+SOC single point with band energies (6 atoms, 36 k-points, with a search for the band edges over many further k-points): 7 s on 16 vCPUs (Intel Xeon).", "Together these used 12 vCPU-minutes."]}}